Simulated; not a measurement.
{"formula": "FePd5Ag2", "space_group": "I4/mmm", "property": "plasma frequency and Fermi velocity", "method": {"name": "r²SCAN", "program": "The DFT code and BoltzTraP2 26.3.1", "known_error": "In our tests on 28 metals, its plasma frequencies missed the measured ones by 13% in the median and were mostly too high, most of all in the magnets Fe and FeSn, at 1.7 and 2.6 times the measured."}, "notes": ["BoltzTraP2 interpolated the bands from 10008 irreducible k-points. The sums over the Fermi surface are at 300 K, without spin–orbit coupling. The plasma frequency is Drude's, unscreened. All electrons are taken to have one mean free path λ, which isn't calculated. Correlations that make electrons heavier are left out.", "These are the figures of the magnetic order that is given, and can change much with that order.", "The remaining notes are on the crystal's structure and ground state.", "r²SCAN puts the magnetic metals Cr, Fe and Co too low in energy beside many of their compounds, so one that has been made can seem unstable, most of all where that element is among its competing phases.", "r²SCAN can give a metal moments that are too large, or that the real one lacks, and can choose the wrong order."], "structure": {"cell": {"a": 3.973, "c": 15.431}, "sites": [["Fe", "2a", 0, 0, 0], ["Pd", "2b", 0, 0, 0.5], ["Pd", "8g", 0, 0.5, 0.1178], ["Ag", "4e", 0, 0, 0.2499]], "relaxed_in": "r²SCAN", "starting_structure": "a calculated one from the Alexandria database"}, "values": {"plasma_frequency_eV": 3.33, "rms_fermi_velocity_1e5_m_per_s": 3.22, "resistivity_times_mean_free_path_1e-16_ohm_m2": 21.1, "lowest_plasma_frequency_eV": 2.23, "highest_plasma_frequency_eV": 3.76, "resistivity_times_mean_free_path_along_best_axis_1e-16_ohm_m2": 16.4, "resistivity_times_mean_free_path_along_worst_axis_1e-16_ohm_m2": 50.4}, "ground_state": {"method": "r²SCAN", "program": "dft", "energy_above_hull_meV_per_atom": 13, "magnetic_order": "antiferromagnetic"}, "notes_on_the_results": {"notes": ["The plasma frequency is 3.76 eV in the ab plane and 2.23 along c, with a root mean square of 3.33. On their own k-mesh, these sums have 0.62 states per eV and atom at the Fermi level.", "The resistivity times λ is 16.4 × 10⁻¹⁶ Ω m² in the ab plane and 50.4 along c, with a harmonic mean of 21.1."]}, "run_times": {"this_property": ["r²SCAN single point with band energies, 70 runs (16 atoms, 392 k-points, spin-polarised): from 33 s (bands at 44 k-points) to 1.7 min (bands at 286 k-points) on 16 vCPUs, summing to 73 min.", "BoltzTraP2, band interpolation and Boltzmann transport, 5 runs (16 atoms, 20 bands): from 5 s (44 irreducible k-points) to 20 s (1,377 irreducible k-points) on 4 vCPUs (AMD EPYC), summing to 44 s.", "BoltzTraP2, band interpolation and Boltzmann transport, 2 runs (16 atoms, 20 bands): 73 s (3,750 irreducible k-points) and 14 min (10,008 irreducible k-points) on 32 vCPUs (AMD EPYC).", "Together these used 28 vCPU-hours."]}}